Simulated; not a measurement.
{"material": "amorphous Si₅₃Mg₄₇ oxynitride with 48% N", "family": "silicate glasses and oxynitrides", "design": {"base": "Si", "second": "Mg", "second_percent": 47, "third": null, "third_percent": 0, "fourth": null, "fourth_percent": 0, "nitrogen": 48}, "nominal_atomic_percent": {"Mg": 21.04, "N": 26.51, "O": 28.72, "Si": 23.73}, "method": "One cell of this glass, which learned potentials quenched from the melt and DFT then relaxed. One cell's values scatter about the glass's. Springs kept the hot anions from pairing. So fast a quench leaves more disorder than a real glass has, and the composition may really crystallise or unmix. VASP then calculated the cells in r²SCAN+rVV10 at one k-point, without spin. A cell counts as relaxed if no force is over 0.15 eV/Å. A learned potential proposes how the ions follow a strain or a field, and directions in which it slides are pinned. That can leave one cell's modulus a fifth too high. The moduli are Voigt's averages, an upper bound. Neighbours are counted within 1.32 times the cation's usual distance to its three nearest anions, and their means are over the cations. The mean bond length averages each kind of bond's median. The formation energy is from the elements' crystals and molecules, whose runs had their own cutoff and k-meshes, with no correction. The electrons' responses are plain r²SCAN's. The spectrum is of independent electrons on a finer mesh, with the empty bands raised by HSE06's shift. Tauc's line is fitted where α is 30,000 to 200,000 per cm, and no gap is given where it ends well below the cells' lowest transitions. The index is at 633 nm, from ε∞ in a finite field, with that spectrum's dispersion.", "check_against_measurements": {"summary": "Against measurements on dense films and bulk glasses of oxides and oxynitrides, this method's mean error, and its root-mean-square error in a change, were: density 1% low and 5% (45 cases); Young's modulus 18% low and 21% (29 cases); index 1% high and 3% (34 cases); dielectric constant κ 3% low and 37% (76 cases); Tauc gap 13% low and 23% (31 cases, and 1 with no value). Over amorphous materials of all sorts, they were 1% high and 2% for 50 bond lengths, and 1% high and 13% for 53 coordination numbers. No formation energy or thermal conductivity was compared.", "properties": {"density": {"bar": "met", "least_change_taken_as_resolved": "12%"}, "Young's modulus": {"bar": "missed, with an error in a change of 21% (23% among films), against a bar of 11% and 64% for predicting no change", "least_change_taken_as_resolved": "26%"}, "refractive index": {"bar": "missed, with an error in a change of 4.1% among films, against a bar of 3.5% and 19% for predicting no change", "least_change_taken_as_resolved": "7%"}, "dielectric constant κ": {"bar": "missed, with an error in a change of 37% (45% among films), against a bar of 15% and 90% for predicting no change", "least_change_taken_as_resolved": "45%"}, "Tauc gap": {"bar": "missed, with an error in a change of 23%, against a bar of 9% and 39% for predicting no change", "least_change_taken_as_resolved": "26%"}, "mean bond length": {"bar": "missed, with an error in a change of 2.7% among films, against a bar of 2% and 22% for predicting no change", "least_change_taken_as_resolved": "4%"}, "mean coordination number": {"bar": "missed, with an error in a change of 13% (15% among films), against a bar of 10% and 69% for predicting no change", "least_change_taken_as_resolved": "17%"}}}, "atoms_in_the_cell": {"Mg": 20, "N": 26, "O": 29, "Si": 24}, "density_g_per_cm3": 2.898, "youngs_modulus_gpa": 140.803, "mean_coordination": 4.273, "mean_bond_length_angstrom": 1.89, "formation_energy_ev_per_atom": -2.071, "bulk_modulus_gpa": 113.41, "shear_modulus_gpa": 54.445, "failures": [], "structure_from_the_learned_potential": {"cubic_cell_side_angstrom": 10.461, "positions_angstrom": {"Mg": [[7.945, 2.86, 9.306], [5.829, 5.53, 8.542], [1.303, 4.561, 8.869], [0.477, 1.367, 4.965], [6.301, 1.747, 3.766], [3.479, 0.908, 3.714], [0.895, 3.474, 1.445], [1.129, 4.385, 4.307], [3.037, 9.173, 2.117], [7.03, 10.458, 8.72], [4.658, 9.61, 6.406], [7.811, 7.125, 3.264], [8.587, 5.539, 10.303], [4.373, 4.232, 5.83], [4.638, 2.345, 8.909], [0.516, 6.897, 6.501], [9.948, 10.056, 7.52], [7.322, 9.663, 4.878], [4.974, 6.419, 3.018], [1.784, 9.382, 9.734]], "N": [[9.341, 9.862, 0.998], [6.176, 9.703, 0.264], [9.451, 6.513, 7.694], [4.157, 2.459, 6.85], [0.597, 7.931, 10.398], [0.255, 8.978, 5.958], [2.782, 8.032, 5.897], [2.825, 5.953, 10.284], [2.451, 3.161, 0.201], [9.928, 4.344, 2.858], [0.146, 5.165, 0.277], [3.517, 8.783, 0.167], [9.138, 6.971, 1.805], [6.715, 5.889, 4.594], [9.458, 1.274, 9.15], [9.423, 1.856, 1.628], [9.886, 0.201, 3.81], [5.49, 6.862, 10.016], [10.056, 3.782, 8.081], [7.275, 0.161, 2.893], [6.352, 7.902, 2.061], [3.926, 0.962, 10.116], [2.619, 0.378, 5.695], [8.113, 7.647, 9.946], [6.553, 1.913, 8.155], [4.733, 6.002, 6.67]], "O": [[1.739, 2.851, 5.424], [1.165, 8.625, 3.556], [2.024, 5.715, 7.312], [7.669, 4.724, 8.598], [8.754, 8.343, 4.377], [4.554, 2.495, 3.425], [7.959, 3.895, 0.795], [4.711, 4.178, 9.501], [5.89, 8.365, 5.439], [1.153, 0.736, 0.046], [9.939, 1.354, 6.596], [4.724, 10.058, 2.854], [5.118, 9.786, 8.332], [6.27, 3.317, 5.617], [1.511, 9.763, 7.936], [3.965, 4.962, 4.126], [3.418, 7.549, 3.256], [6.915, 6.975, 7.384], [7.624, 3.321, 3.508], [3.425, 7.66, 8.355], [8.606, 4.464, 5.931], [1.628, 2.101, 7.907], [2.516, 0.818, 2.058], [1.205, 6.256, 4.735], [2.166, 3.541, 2.901], [4.357, 4.6, 1.683], [8.238, 9.198, 7.735], [1.339, 6.324, 2.099], [6.028, 0.719, 5.604]], "Si": [[6.537, 7.923, 0.314], [9.966, 0.844, 0.236], [4.626, 9.931, 9.912], [3.252, 6.754, 7.033], [1.83, 9.444, 6.385], [10.201, 9.103, 4.368], [2.624, 1.465, 0.546], [5.844, 2.002, 6.662], [7.371, 4.341, 4.887], [6.099, 9.643, 2.077], [2.165, 7.478, 4.254], [3.731, 3.83, 3.016], [3.884, 7.292, 9.889], [8.928, 0.326, 2.444], [3.611, 4.418, 0.201], [10.387, 2.165, 7.928], [6.069, 6.828, 5.952], [1.296, 6.467, 0.412], [10.247, 5.745, 1.97], [2.573, 1.938, 6.534], [8.947, 4.896, 7.52], [9.499, 8.162, 0.591], [8.244, 7.614, 8.149], [8.692, 3.378, 2.149]]}}, "structure_relaxed_by_dft": {"cubic_cell_side_angstrom": 10.444, "positions_angstrom": {"Mg": [[7.943, 2.867, 9.293], [5.822, 5.519, 8.522], [1.313, 4.527, 8.857], [0.475, 1.39, 4.944], [6.285, 1.743, 3.77], [3.462, 0.915, 3.715], [0.891, 3.462, 1.442], [1.13, 4.378, 4.305], [3.02, 9.17, 2.114], [7.028, 0.001, 8.714], [4.665, 9.607, 6.388], [7.798, 7.116, 3.265], [8.569, 5.534, 10.29], [4.342, 4.216, 5.822], [4.644, 2.343, 8.899], [0.521, 6.89, 6.487], [9.934, 10.045, 7.506], [7.317, 9.654, 4.887], [4.965, 6.416, 3.01], [1.78, 9.362, 9.712]], "N": [[9.328, 9.838, 1.003], [6.173, 9.69, 0.272], [9.442, 6.503, 7.68], [4.16, 2.449, 6.846], [0.585, 7.914, 10.366], [0.258, 8.961, 5.951], [2.781, 8.008, 5.877], [2.816, 5.942, 10.268], [2.437, 3.164, 0.184], [9.915, 4.328, 2.863], [0.148, 5.146, 0.286], [3.511, 8.775, 0.165], [9.108, 6.949, 1.796], [6.71, 5.879, 4.59], [9.447, 1.252, 9.126], [9.394, 1.846, 1.619], [9.867, 0.211, 3.81], [5.477, 6.855, 9.991], [10.036, 3.771, 8.087], [7.259, 0.16, 2.9], [6.335, 7.886, 2.061], [3.934, 0.97, 10.115], [2.627, 0.376, 5.688], [8.096, 7.63, 9.926], [6.559, 1.912, 8.151], [4.728, 5.989, 6.659]], "O": [[1.753, 2.858, 5.422], [1.167, 8.626, 3.551], [2.021, 5.686, 7.297], [7.654, 4.723, 8.584], [8.737, 8.337, 4.367], [4.549, 2.496, 3.438], [7.938, 3.895, 0.8], [4.703, 4.177, 9.473], [5.884, 8.355, 5.427], [1.155, 0.725, 0.035], [9.932, 1.351, 6.576], [4.706, 10.049, 2.854], [5.117, 9.77, 8.317], [6.255, 3.321, 5.617], [1.516, 9.756, 7.921], [3.956, 4.97, 4.117], [3.415, 7.541, 3.232], [6.908, 6.958, 7.371], [7.608, 3.313, 3.508], [3.4, 7.642, 8.341], [8.602, 4.439, 5.924], [1.628, 2.105, 7.897], [2.502, 0.818, 2.055], [1.195, 6.246, 4.718], [2.16, 3.531, 2.893], [4.36, 4.579, 1.671], [8.227, 9.182, 7.719], [1.328, 6.327, 2.097], [6.024, 0.716, 5.601]], "Si": [[6.521, 7.906, 0.314], [9.948, 0.832, 0.232], [4.626, 9.922, 9.901], [3.246, 6.734, 7.015], [1.834, 9.426, 6.371], [10.186, 9.098, 4.367], [2.618, 1.469, 0.543], [5.846, 2.003, 6.661], [7.36, 4.333, 4.884], [6.084, 9.626, 2.085], [2.164, 7.463, 4.234], [3.726, 3.829, 3.011], [3.871, 7.284, 9.871], [8.909, 0.322, 2.444], [3.603, 4.414, 0.189], [10.371, 2.158, 7.916], [6.062, 6.817, 5.941], [1.29, 6.456, 0.403], [10.222, 5.729, 1.969], [2.579, 1.931, 6.534], [8.94, 4.888, 7.512], [9.475, 8.144, 0.588], [8.234, 7.598, 8.134], [8.676, 3.37, 2.149]]}}, "run_times": ["melt and quench on the learned potential PET-MAD-S 1.6 (with VASP's single points, to correct its pressure), 6 runs (98 to 99 atoms): 3,791 to 6,927 s each on 4 vCPUs (AMD EPYC, Intel Xeon).", "r²SCAN+rVV10 relaxation in VASP, 6 runs (98 to 99 atoms): 298 to 521 s each on 16 vCPUs (AMD EPYC, Intel Xeon).", "r²SCAN response to a field in VASP, 4 runs (98 to 99 atoms): 690 to 934 s each on 16 vCPUs (AMD EPYC).", "r²SCAN+rVV10 force constants in VASP, 4 runs (98 to 99 atoms): 445 to 765 s each on 16 vCPUs (AMD EPYC, Intel Xeon).", "r²SCAN+rVV10 elastic constants in VASP, 6 runs (98 to 99 atoms): 471 to 917 s each on 16 vCPUs (AMD EPYC, Intel Xeon).", "HSE06 levels in VASP, 4 runs (98 to 99 atoms): 126 to 154 s each on 16 vCPUs (AMD EPYC).", "r²SCAN optical spectrum in VASP, 4 runs (98 to 99 atoms): 248 to 453 s each on 16 vCPUs (AMD EPYC, Intel Xeon)."]}